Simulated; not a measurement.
{"formula": "Si(PO4)(OH)", "space_group": "C2/c", "property": "Seebeck coefficient against doping and temperature", "of": {"carriers": "holes"}, "method": {"name": "Boltzmann equation at a constant relaxation time, on r²SCAN's bands with spin–orbit coupling", "program": "The DFT code and BoltzTraP2 26.3.1", "known_error": "In our only tests with gaps over 1 eV in r²SCAN, on three oxides and TiCoSb, whose gaps reach 2.2 eV, it fell short of all 14 measured coefficients, typically by a third."}, "notes": ["BoltzTraP2 interpolated the bands from 275 k-points that symmetry leaves distinct, and misses further points near the edges by about 1 meV.", "Each mass is that of one parabolic band with as many holes and the same conductivity or Seebeck coefficient.", "The values without an axis are for grains of all orientations side by side. In so low a symmetry the axes are the conductivity's principal ones, which are found anew at each doping and temperature.", "While one sign of carrier conducts, the coefficient depends on how the relaxation time changes with energy, and not on its length. The second set of values has scattering in proportion to the density of states, which in doped crystals missed measurements by more, nearly always falling short, and sometimes had the wrong sign.", "Doping only moves the Fermi level in the static crystal's bands, which is crude at 10²¹ per cm³. Phonon drag and polarons are left out, and whether the crystal can be so doped or so heated isn't calculated.", "The remaining notes are on the crystal's structure and ground state.", "The gap in r²SCAN is typically 20 to 30% too narrow, by our tests."], "caution": "Some of these results are doubtful; see the notes after them.", "structure": {"cell": {"a": 6.854, "b": 6.91, "c": 6.86, "beta": 119.65}, "sites": [["H", "4e", 0, 0.5248, 0.25], ["Si", "4c", 0.25, 0.25, 0], ["P", "4e", 0, 0.12, 0.25], ["O", "4e", 0, 0.6655, 0.25], ["O", "8f", 0.1022, 0.2566, 0.1504], ["O", "8f", 0.1793, 0.0089, 0.9317]], "relaxed_in": "r²SCAN", "starting_structure": "a calculated one from the Materials Project"}, "values": {"net_doping_per_cm3": [1e+18, 1e+19, 1e+20, 1e+21], "seebeck_coefficient_microvolt_per_K": {"300 K": [662, 464, 270, 108], "600 K": [753, 555, 358, 171], "900 K": [797, 599, 401, 207]}, "seebeck_coefficient_with_scattering_by_density_of_states_microvolt_per_K": {"300 K": [604, 406, 215, 61], "600 K": [695, 496, 300, 120], "900 K": [747, 548, 351, 162]}, "seebeck_coefficient_by_axis_microvolt_per_K": {"best conducting": {"300 K": [663, 465, 271, 112], "600 K": [756, 558, 361, 173], "900 K": [799, 600, 402, 208]}, "second": {"300 K": [657, 459, 265, 100], "600 K": [743, 545, 348, 160], "900 K": [790, 591, 394, 201]}, "third": {"300 K": [664, 466, 272, 111], "600 K": [758, 559, 362, 175], "900 K": [802, 603, 405, 211]}}, "conductivity_over_relaxation_time_1e18_per_ohm_m_s": {"300 K": [0.014, 0.14, 1.4, 13], "600 K": [0.013, 0.13, 1.3, 12], "900 K": [0.011, 0.11, 1.1, 11]}, "conductivity_over_relaxation_time_by_axis_1e18_per_ohm_m_s": {"best conducting": {"300 K": [0.022, 0.22, 2.2, 21], "600 K": [0.02, 0.2, 2.0, 19], "900 K": [0.018, 0.18, 1.8, 17]}, "second": {"300 K": [0.012, 0.12, 1.1, 10], "600 K": [0.0098, 0.097, 0.97, 8.8], "900 K": [0.0081, 0.081, 0.81, 7.5]}, "third": {"300 K": [0.0093, 0.093, 0.93, 9.0], "600 K": [0.0087, 0.087, 0.87, 8.3], "900 K": [0.0077, 0.077, 0.77, 7.4]}}, "fermi_level_below_the_valence_band_top_eV": {"300 K": [-0.13, -0.07, -0.01, 0.09], "600 K": [-0.33, -0.21, -0.09, 0.06], "900 K": [-0.54, -0.36, -0.18, 0.01]}, "conductivity_mass_in_electron_masses": {"300 K": [2.0, 2.0, 2.0, 2.1], "600 K": [2.2, 2.2, 2.2, 2.3], "900 K": [2.5, 2.5, 2.5, 2.7]}, "seebeck_mass_in_electron_masses": {"300 K": [3.7, 3.7, 3.7, 4.0], "600 K": [3.7, 3.7, 3.7, 3.7], "900 K": [3.5, 3.5, 3.5, 3.4]}, "highest_power_factor_over_relaxation_time_1e10_W_per_m_K2_s": {"300 K": 16, "600 K": 35, "900 K": 45}, "doping_at_that_power_factor_per_cm3": {"300 K": 8e+20, "600 K": 1e+21, "900 K": 1e+21}, "seebeck_coefficient_at_that_power_factor_microvolt_per_K": {"300 K": 119, "600 K": 171, "900 K": 207}, "gap_of_these_bands_eV": 6.72}, "ground_state": {"method": "r²SCAN", "program": "dft", "energy_above_hull_meV_per_atom": 16, "magnetic_order": "none"}, "notes_on_the_results": {"notes": ["The bands have a gap of 6.72 eV, against a gap of 6.72 eV without spin–orbit coupling.", "Within 0.3 eV of their top, the valence bands have maxima at the zone-boundary point k = (0.5, 0.5, −0.5) (2 valleys), at Γ (one valley, 0.10 eV lower) and at a point near k = (0, 0.19, 0.5) (one valley, 0.29 eV lower). Here k is in the reciprocal axes of the conventional cell. Valleys with a barrier of under 15 meV between them count as one.", "The highest power factor is sought among the dopings of 10¹⁷ to 10²¹ per cm³ that give the coefficient the carriers' own sign, and leave the Fermi level within 0.5 eV of the gap. At 600 and 900 K it is still rising at one of those limits.", "The remaining notes are on the crystal's structure and ground state.", "The crystal's relaxation began in space group P2_1/c with 32 atoms in the primitive cell, and ended within 0.03 Å of the higher symmetry of space group C2/c."]}, "run_times": {"this_property": ["r²SCAN+SOC single point with band energies, 3 runs (16 atoms, 64 k-points): from 11 s (bands at 40 k-points) to 21 s (bands at 197 k-points) on 16 vCPUs, summing to 45 s.", "BoltzTraP2, band interpolation and Boltzmann transport (16 atoms, 7 bands, 275 irreducible k-points): 7 s on 4 vCPUs (AMD EPYC).", "BoltzTraP2, band interpolation and search for valleys (16 atoms, 7 bands, 275 irreducible k-points): 3 s on 4 vCPUs (AMD EPYC).", "Together these used 13 vCPU-minutes."]}}